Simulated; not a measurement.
{"formula": "NdOsO4", "space_group": "Pna2_1", "property": "magnetic ground state among collinear orders", "method": {"name": "r²SCAN", "program": "our DFT code", "known_error": "On insulators without a U in our tests, it told rightly whether a magnet has a net moment or is an antiferromagnet in 124 of 135, missed measured ordered moments by 0.4 μB on average, and gave an order to 9 of 22 that really have none. Its competing phases and elements may have used any of our builds. Put on one zero, their energies agreed within 0.13 meV per atom in nine of ten, but about one magnetic run in fifty ended in another state."}, "notes": ["The moments are spins alone, and a site's is that within a sphere whose radius is about 0.4 of its atom's shortest bond. That holds only a third to three quarters of a 4d or 5d ion's spin.", "A label such as Os1 counts that element's sites, in the structure's order.", "The values with spin–orbit coupling rest on a further run, with no atom moved and the spins started along c. All the others leave it out. That run, and the one without it on the same k-points, are VASP's in r²SCAN, since our DFT code can't add it with our PAW files that hold 4f electrons in the core. VASP's hold them there too.", "Nd is calculated as trivalent, with its 4f electrons held in the core, so their moment and levels are left out. Its PAW file is pslibrary's, regenerated with an added f projector that was set by agreement with VASP.", "With spin–orbit coupling a gap in r²SCAN is usually too narrow, so it needn't be nearer the real one than the gap without.", "The ground state's values with spin–orbit coupling are our DFT code's without it, plus the changes that VASP finds in r²SCAN, since our DFT code can't add it with our PAW files that hold 4f electrons in the core.", "The magnetic orders were compared without spin–orbit coupling, which is strong on Os, and can change which is lowest."], "caution": "Some of these results are doubtful; see the notes after them.", "structure": {"cell": {"a": 14.919, "b": 7.559, "c": 5.493}, "sites": [["Nd", "4a", 0.0619, 0.123, 0], ["Nd", "4a", 0.0992, 0.6197, 0.0608], ["Os", "4a", 0.1655, 0.3732, 0.5656], ["Os", "4a", 0.1686, 0.8736, 0.5718], ["O", "4a", 0.0517, 0.3993, 0.7516], ["O", "4a", 0.0597, 0.8445, 0.7687], ["O", "4a", 0.0841, 0.8968, 0.2949], ["O", "4a", 0.1041, 0.3417, 0.2701], ["O", "4a", 0.1612, 0.1237, 0.6497], ["O", "4a", 0.1681, 0.6241, 0.479], ["O", "4a", 0.2219, 0.8268, 0.8931], ["O", "4a", 0.2266, 0.4215, 0.8762]], "relaxed_in": "r²SCAN", "starting_structure": "a measured one from the Crystallography Open Database"}, "values": {"magnetic_order_without_4f_moments": "ferrimagnetic", "kind_of_order_is_decided_in_this_method": true, "net_moment_without_4f_moments_μB_per_formula_unit": 0.0, "site_moments_without_4f_moments_μB": {"Os1": 1.09, "Os2": -1.15, "O1": 0.08, "O2": -0.08, "O3": -0.08, "O4": 0.17, "O8": -0.05}, "with_spin_orbit": {"sizes_of_spin_moments_without_4f_moments_μB": {"Os": 1.09, "O": {"from": 0.0, "to": 0.16}}}, "without_it_on_the_same_k_points": {"sizes_of_spin_moments_without_4f_moments_μB": {"Os": 1.13, "O": {"from": 0.0, "to": 0.17}}}, "list_of_orders": [{"order": "the ground state's order (spins opposed in all of the Os1–Os2 pairs at 3.67 Å, all at 3.72 Å, all at 3.78 Å and none of the Os1–Os1 pairs at 5.97 Å)", "energy_meV_per_magnetic_atom": 0}, {"order": "spins opposed in all of the Os1–Os2 pairs at 3.67 Å, all at 3.72 Å, all at 3.78 Å and all of the Os1–Os1 pairs at 5.97 Å", "energy_meV_per_magnetic_atom": 0.4}, {"order": "spins opposed in 3/4 of the Os1–Os2 pairs at 3.67 Å, 3/4 at 3.72 Å, 3/4 at 3.78 Å and all of the Os1–Os1 pairs at 5.97 Å", "energy_meV_per_magnetic_atom": 65}]}, "ground_state": {"method": "r²SCAN", "program": "our DFT code", "energy_above_hull_meV_per_atom": 0}, "notes_on_the_results": {"notes": ["By their coarse meshes of k-points, the list's energies can be several meV off.", "Spins are opposed in all of the Os1–Os2 pairs at 3.67 Å and in all at 3.72 Å. The pairs that O bridges at over 140° are Os–O–Os at 3.72 Å (145°) and 3.78 Å (151 to 153°), all opposed.", "This is the lowest state found from 50 collinear starts. The list's distances and energies, per Os, are from rougher runs with fewer k-points, on the structure relaxed from parallel spins. Some spins of a parallel start turned over by themselves, so there is no relaxed parallel state to compare with. The list leaves out further states, from +66 up.", "The ground state's band edges weren't searched for again with spin–orbit coupling, so its gap with that may be too wide.", "Without a U, the gap in r²SCAN of a compound with moments on an open d shell can be several times too narrow."]}}